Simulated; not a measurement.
{"property": "binding of a point defect to a dislocation", "host": "SiC", "host_structure": "zinc-blende", "dislocation": "perfect screw dislocation", "burgers_vector": "1/2⟨110⟩, 3.08 Å long", "line": "⟨110⟩", "form": "glide set, reconstructed with a double period, which in r²SCAN lies 0.05 eV/Å above the lowest form found", "defect": "B in place of Si", "series": ["Substitutes for Si, and its vacancy, at the perfect screw dislocation (glide set) in 3C-SiC, by defect", "B in place of Si at the dislocations of 3C-SiC, by dislocation"], "definition": "The defect's energy in the perfect crystal less that at its best place found at the core, each over the same cell without it, so that a positive value means attraction. The defect is defined by the atoms added and removed, and may take any shape. The main value has the Fermi level at the middle of each method's own gap, and on each side the charge that HSE06 makes stable there, among those found. The cores' own bands keep their filling.", "cell": "A periodic cell of 576 atoms, 12.3 Å long along the line, has two straight dislocations of opposite sign. Each lies 15 Å from the nearest other, and the cell was strained to cancel its mean stress, except along the line. They were begun undissociated, and the cell is too small for widely split partials. One dislocation takes the defect.", "method": "Plane-wave PAW DFT in our DFT code, at 0 K, with no vibrations or spin–orbit coupling. Every run has a cutoff of 330 eV (the middle of its fade, and below the program's default for many elements) and Gaussian smearing of 0.01 eV. r²SCAN relaxed the structures, at its own lattice. The values in HSE06 and a dielectric-dependent r²SCAN hybrid (15.3% exact exchange, which is 1/ε∞ in r²SCAN) are single points on those. Each supercell's energy follows our DFT code's search for lower electronic states, magnetic ones included. The reference is a perfect supercell of 576 atoms with the same length along the line. Forces are under 0.02 eV/Å, at the k-point (¼, ¼, ¼). Charged cells have Kumagai and Oba's correction, with r²SCAN's static permittivity (a mean of 9.8), and the two cells are aligned by the potential at the atoms farthest from the cores. A charge counts only where our own test finds its carriers bound to the defect, and not spread through the cell or along a core. A carrier that only a hybrid's own relaxation would trap is missed.", "search": "At the core the learned potential PET-MAD made 62 relaxations, from unlike sites and from random leaps. At each charge of the main search another learned potential relaxed 40 starts. DFT relaxed 31 structures: the lowest of those and some sites picked for their strain or bonding, and at other charges its own lowest and some with a bond opened. The perfect crystal was searched likewise, with 9 in DFT.", "known_errors": "This kind of calculation missed its small check against measurements. In Si, r²SCAN binds neutral O 44% and neutral B 90% more strongly than measured, and neutral Au 53% more weakly, though measurements average over sites. A weaker check of sites, mostly against images of nitride alloys, passed with 9 of 10: in eight cases in GaN, AlN and diamond (four from one experiment) r²SCAN puts the solute on the observed side of the core, as its size alone would, and in GaN it picks the dislocation that gathers more Al, but not the one that gathers more Mg. Binding energies in other hosts, and the charge levels, are unchecked. In 15 repeats, a cell with 1.8 times the atoms changed r²SCAN's binding by 0.025 eV (3%) on average, and by up to 0.08 eV (20%) for a charged dopant in GaAs. In 5, a longer line changed it by 0.016 eV (1%) on average. In 29 random cases, two searches from different seeds, one twice as wide and neither with exchanges of atoms, gave main values within 0.05 eV in 25. For a vacancy and an interstitial in SiC they differed by 0.6 and 0.7 eV (19 and 66%). In 6 cases the energy at some charge differed by over 0.1 eV, so the other charges and the levels are less sure. On 67 bindings in 14 semiconductors, r²SCAN in VASP differed by 0.024 eV (2%) on average, and at most by 0.18 eV (43%), for Cu in InP. That leaves out five in which VASP ended in another spin state, and those in which it gave no value. In 58 tests of r²SCAN, PBEsol and RPBE on small cells, these settings gave forces within 0.5% of those at 600 eV with the default cores.", "doubts": ["Some of these results are doubtful; see the notes after them."], "charge": {"at_the_core": 1, "in_the_perfect_crystal": -1}, "binding_energy_eV": {"r²SCAN": 2.16, "HSE06": 2.41, "dielectric-dependent r²SCAN hybrid": 2.35}, "agreement": "All find attraction. They span 0.25 eV, or 11% of their mean size.", "by_charge": {"+3": {"r²SCAN at the core": "3 C at 1.57–1.63 Å, 0.0 μB, but not stable while the clean core is neutral, so the core itself may hold these carriers", "r²SCAN in the perfect crystal": "leaves holes in a band"}, "+2": {"r²SCAN at the core": "3 C at 1.56–1.62 Å, 1.0 μB, but not stable while the clean core is neutral, so the core itself may hold these carriers", "r²SCAN in the perfect crystal": "not calculated"}, "+1": {"r²SCAN at the core": "3 C at 1.56–1.63 Å, 0.0 μB", "r²SCAN in the perfect crystal": "4 C at 1.73–1.84 Å, 0.0 μB", "binding_eV": {"r²SCAN": 3.75, "HSE06": 4.43}}, "0": {"r²SCAN at the core": "3 C at 1.59–1.65 Å, 1.0 μB", "r²SCAN in the perfect crystal": "3 C at 1.66 Å, 1.0 μB", "binding_eV": {"r²SCAN": 2.37, "HSE06": 2.42}}, "−1": {"r²SCAN at the core": "3 C + 1 Si at 1.67–2.23 Å, 0.0 μB", "r²SCAN in the perfect crystal": "4 C at 1.77 Å, 0.0 μB", "binding_eV": {"r²SCAN": 0.89, "HSE06": 0.9}}}, "charge_levels": {"about": "Transitions between the charges that count, in eV above the perfect crystal's valence edge, so with no shallow, hydrogen-like ones. HSE06 has only the charges that r²SCAN makes stable in or near its gap, at the core or in the crystal. The core's are given only within the window in which the clean core stays neutral, as judged by the clean array's bands and by opening a bond to trap two carriers.", "r²SCAN": {"crystal's_gap": 1.72, "in_the_perfect_crystal": {"+1/0": 0.01, "0/−1": 0.13}, "window": [0.28, 1.72], "at_the_core": {"+1/0": 1.39, "0/−1": 1.6}, "binding_eV_with_the_Fermi_level_at_the_window's_ends": [3.33, 0.89]}, "HSE06": {"crystal's_gap": 2.23, "in_the_perfect_crystal": {"0/−1": 0.39}, "window": [0.49, 2.23], "at_the_core": {"+1/0": 1.82, "0/−1": 1.92}, "binding_eV_with_the_Fermi_level_at_the_window's_ends": [3.65, 0.9]}}, "by_place": {"about": "r²SCAN's binding at each unlike place that it relaxed, with the charge −1 there and in the perfect crystal.", "columns": ["x from the core's middle (Å)", "y", "the clean site's volume (% over the crystal's)", "nearest atoms", "binding (eV)"], "rows": [[-3.6, 0.7, -0.5, "3 C + 1 Si at 1.67–2.23 Å", 0.89], [-0.9, 0.6, 18.1, "3 C at 1.52–1.65 Å", 0.64], [-0.9, 0.6, 17.9, "3 C at 1.52–1.65 Å", 0.64], [-0.9, 0.6, 17.9, "3 C at 1.65–1.72 Å", 0.41], [-0.8, 0.6, 18.1, "3 C at 1.65–1.71 Å", 0.4], [2.1, 0.4, 0.5, "4 C at 1.66–1.94 Å", 0.19], [-3.5, 0.5, -2.3, "4 C at 1.70–1.91 Å", 0.17], [7.6, -7.1, 0.3, "4 C at 1.77–1.78 Å", -0.05, "between the dislocations"]]}, "structures_in_r²SCAN": {"about": "Of the main states. Atoms are given in Å from the guest, with z along the line, and at the core y normal to {111}. The crystal's nearest neighbours are 1.89 Å apart. A Löwdin charge depends on its basis, and suits only a comparison of the two places.", "clean_core": {"period_ang": 6.16, "in_6.16_ang_of_line": {"rings_of_3_4_5_or_7_atoms": {"5": 4, "7": 8}, "atoms_without_their_four_usual_neighbours": {"C bonded to 1 C and 3 Si": 2, "Si bonded to 3 C and 1 Si": 2}}, "shortest_and_longest_bonds_ang": {"Si–C": [1.82, 2.04], "C–C": [1.68, 1.68], "Si–Si": [2.52, 2.52]}, "least_and_greatest_bond_angle_deg": [89, 128]}, "at_the_core": {"ang_from_the_core's_middle": 3.7, "clean_site's_Voronoi_volume_percent_over_the_crystal's": -0.5, "clean_site's_neighbours": {"C": 4}, "electron's_potential_energy_at_the_clean_site_over_the_far_atoms'_eV": -0.05, "nearest_atoms": "3 C at 1.56–1.63 Å", "ang_off_its_site": 0.43, "host_atoms_that_moved_over_0.3_bonds": 7, "Lowdin_charge_e": 0.17, "moment_added_to_the_cell_muB": 0.0, "charge_correction_eV": 0.1, "atoms": ["B 0.00 0.00 0.00", "C 1.33 -0.79 -0.24", "C 0.10 1.61 -0.11", "C -1.39 -0.75 0.40", "Si -2.38 -0.17 -1.22", "Si 2.45 -0.24 1.22", "Si -0.77 2.33 1.43", "Si -0.75 2.34 -1.61", "Si 1.89 2.28 -0.31", "Si 2.53 -0.25 -1.64", "Si -2.43 -0.17 1.83", "Si 1.30 -2.73 -0.39", "Si -1.37 -2.67 0.72", "Si 0.10 -0.07 3.15", "C -1.48 -0.82 -2.73", "C -2.50 1.70 -1.45"]}, "in_the_perfect_crystal": {"nearest_atoms": "4 C at 1.77 Å", "ang_off_its_site": 0.0, "host_atoms_that_moved_over_0.3_bonds": 0, "Lowdin_charge_e": 0.1, "moment_added_to_the_cell_muB": 0.0, "charge_correction_eV": 0.1, "atoms": ["B 0.00 0.00 0.00", "C -1.67 -0.59 0.00", "C 0.00 1.77 0.00", "C 0.83 -0.59 1.44", "C 0.83 -0.59 -1.44", "Si -0.87 2.47 -1.51", "Si -0.87 2.47 1.51", "Si -2.62 0.00 1.51", "Si -2.62 0.00 -1.51", "Si 1.74 2.47 0.00", "Si -1.75 -2.47 0.00", "Si 0.88 -2.47 1.52", "Si 2.62 0.00 -1.52", "Si 2.62 0.00 1.52", "Si 0.88 -2.47 -1.52", "Si 0.01 0.00 3.03", "Si 0.01 0.00 -3.03"]}}, "notes_on_the_results": {"doubts": ["With the guest replaced by Si again, the dislocation relaxed up to 0.46 eV below the clean cell in r²SCAN. In every method such a fall is taken off the binding of each state whose core has changed in that way, which for the main one is 0.46 eV in r²SCAN, 0.57 eV in HSE06 and 0.55 eV in the dielectric-dependent r²SCAN hybrid. A state that is only about halfway there is unsure by the whole fall, and a level includes any difference between its two charges' falls.", "Atoms over two bonds from the defect moved by up to 1.2 Å, so the core has shifted or been rebuilt, and the value holds for one defect in each 12 Å of line."]}, "run_times": ["r²SCAN relaxation of the host alone in the dipole's cell, with a search for lower electronic states, in our DFT code (576 atoms): 334 s on 16 vCPUs (AMD EPYC).", "a search of a defect's sites and shapes, with the learned potential PET-MAD, 2 runs (576 atoms): 280 to 330 s each on 16 vCPUs (AMD EPYC).", "r²SCAN relaxation of the defect in the dipole's cell, with a search for lower electronic states, in our DFT code, 31 runs (576 atoms): 18 to 58 s each on one H100.", "relaxations with a learned potential, and not DFT, 9 runs (576 atoms): 5 to 17 s each on one shared H100.", "r²SCAN relaxation of the host after the guest has left, in the dipole's cell, with a search for lower electronic states, in our DFT code, 5 runs (576 atoms): 20 to 29 s each on one H100.", "HSE06 single point of the defect in the dipole's cell, with a search for lower electronic states, in our DFT code, 5 runs (576 atoms): 30 to 51 s each on one H100.", "HSE06 single point of the host alone in the dipole's cell, with a search for lower electronic states, in our DFT code (576 atoms): 31 s on one H100.", "HSE06 single point of the host after the guest has left, in the dipole's cell, with a search for lower electronic states, in our DFT code (576 atoms): 31 s on one H100.", "r²SCAN relaxation of carriers that the clean core traps, in the dipole's cell, with a search for lower electronic states, in our DFT code, 4 runs (576 atoms): 308 to 1,838 s each on 16 vCPUs (AMD EPYC).", "HSE06 single point of carriers that the clean core traps, in the dipole's cell, with a search for lower electronic states, in our DFT code (576 atoms): 28 s on one H200.", "HSE06 single point of carriers that the clean core traps, in the dipole's cell, with a search for lower electronic states, in our DFT code (576 atoms): 31 s on one H100.", "dielectric-dependent r²SCAN hybrid single point of the defect in the dipole's cell, with a search for lower electronic states, in our DFT code (576 atoms): 46 s on one H100.", "dielectric-dependent r²SCAN hybrid single point of the host alone in the dipole's cell, with a search for lower electronic states, in our DFT code (576 atoms): 40 s on one H200.", "dielectric-dependent r²SCAN hybrid single point of the host after the guest has left, in the dipole's cell, with a search for lower electronic states, in our DFT code (576 atoms): 43 s on one H100.", "r²SCAN relaxation of the host alone in the perfect supercell, with a search for lower electronic states, in our DFT code (576 atoms): 245 s on 16 vCPUs (AMD EPYC).", "r²SCAN relaxation of the defect in the perfect supercell, with a search for lower electronic states, in our DFT code, 9 runs (576 atoms): 19 to 35 s each on one H100.", "HSE06 single point of the defect in the perfect supercell, with a search for lower electronic states, in our DFT code, 3 runs (576 atoms): 31 to 69 s each on one H100.", "HSE06 single point of the host alone in the perfect supercell, with a search for lower electronic states, in our DFT code (576 atoms): 29 s on one H200.", "dielectric-dependent r²SCAN hybrid single point of the defect in the perfect supercell, with a search for lower electronic states, in our DFT code (576 atoms): 39 s on one H100.", "dielectric-dependent r²SCAN hybrid single point of the host alone in the perfect supercell, with a search for lower electronic states, in our DFT code (576 atoms): 36 s on one H200."]}